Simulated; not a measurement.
{"material": "amorphous La₀.₆B₀.₄O₁.₅ on GaN", "family": "amorphous insulators on GaN and silicon carbide", "design": {"channel": "GaN", "host": "La", "guest": "B", "share": 0.4, "nitrogen": 0}, "what": "one cell of amorphous La₀.₆B₀.₄O₁.₅", "formula": "La24B16O60", "method": "Quenched from the melt with the learned potential PET-MAD, which also gave the vibrations, and relaxed with its cell in r²SCAN (our DFT code). The gap with vibrations is from one snapshot, so its difference from the gap at rest is noisy. A gap is at Γ. It passes over one filled level for every 20 anions, and up to as many empty ones that are spread over fewer than ten atoms. The optical permittivity is from r²SCAN in VASP.", "check_against_measurements": {"summary": "Barriers for holes were compared with 18 photoemission values from three groups, mostly of simple oxides on GaN. A change of insulator within one group's values was 0.63 eV off, against 1.03 eV for predicting no change, but among the metal oxides alone it was hardly better than predicting no change. Barriers for electrons failed the same check (1.6 eV off, no better than no change), and oxynitrides, the interface's own dipole and the other properties are unchecked.", "properties": {"barrier for holes": {"bar": "missed, with an error in a change of 0.63 eV, where 0.5 was allowed and predicting no change gives 1.03", "least_change_taken_as_resolved": "0.65 eV"}}, "failed": {"barrier for electrons": "an error in a change of 1.63 eV, against a bar of 0.50 and 1.60 for predicting no change"}}, "known_limit": "Against 12 measured cases on GaN and SiC, ten of this method's conduction edges were within about 0.8 eV, as often high as low. MgO's was about 3 eV too low, and that of an oxide of Al and Ti 1.5 eV too high. So a change in the barrier for electrons between insulators was no better than predicting none.", "caveats": ["By our own rule, a cell is partly crystallised if its cations' strongest Bragg peak is over half a perfect crystal's. Glassy ones have 0.15 to 0.4 of it, and some lie between.", "The hybrid's gaps of these glasses can miss those of real films by about 2 eV either way. Silica's is 9.9 eV against a measured 8.9 (Afanas'ev and Stesmans, 2000), and MgO's barriers on GaN are 2.3 eV for holes and 0.1 for electrons, against a measured 1.2 and 2.8 (Supardan and colleagues, 2019)."], "quench_ps": 14.4, "partly_crystallised": false, "density_g_cm3": 4.902, "optical_permittivity_zz": 3.424, "gap_ev": {"r2scan": 4.338, "hse06": 5.427, "dielectric_dependent_pbe0": 6.555, "dielectric_dependent_pbe0_with_vibrations": 6.321}, "cations": {"B": {"anions_around": 3.0, "median_bond_angstrom": 1.378}, "La": {"anions_around": 7.208, "median_bond_angstrom": 2.511}}, "largest_force_left_ev_angstrom": 0.024, "structure_from_learned_potential": {"lattice_angstrom": [[11.477, 0.0, 0.0], [0.0, 11.477, 0.0], [0.0, 0.0, 11.477]], "sites_fractional": [["La", 0.6805, 0.8581, 0.1029], ["La", 0.9227, 0.0565, 0.9336], ["O", 0.0174, 0.0232, 0.0993], ["B", 0.8672, 0.8117, 0.8442], ["B", 0.916, 0.3668, 0.9761], ["O", 0.1708, 0.9233, 0.6048], ["La", 0.3211, 0.4379, 0.7523], ["B", 0.593, 0.4389, 0.1678], ["O", 0.5778, 0.1898, 0.6489], ["O", 0.6868, 0.4796, 0.8665], ["La", 0.8398, 0.5991, 0.9816], ["O", 0.8903, 0.4061, 0.0871], ["La", 0.658, 0.29, 0.4786], ["B", 0.6059, 0.5628, 0.8373], ["O", 0.8956, 0.7058, 0.8002], ["O", 0.8574, 0.9072, 0.7688], ["O", 0.3852, 0.0437, 0.9283], ["La", 0.376, 0.3849, 0.2935], ["O", 0.2004, 0.9368, 0.2288], ["O", 0.876, 0.2655, 0.9241], ["B", 0.1625, 0.9346, 0.3409], ["La", 0.4114, 0.2427, 0.007], ["La", 0.0021, 0.3087, 0.7337], ["O", 0.0208, 0.6433, 0.0525], ["O", 0.5348, 0.9064, 0.9612], ["O", 0.5737, 0.1276, 0.3877], ["O", 0.1095, 0.2782, 0.0384], ["O", 0.2893, 0.7876, 0.0324], ["La", 0.7579, 0.7109, 0.6031], ["O", 0.0203, 0.1057, 0.7384], ["La", 0.0782, 0.6447, 0.6918], ["O", 0.0744, 0.0017, 0.3798], ["B", 0.4518, 0.4905, 0.5071], ["O", 0.496, 0.7675, 0.167], ["B", 0.4671, 0.2023, 0.6985], ["La", 0.4048, 0.6236, 0.0547], ["La", 0.219, 0.0394, 0.7779], ["La", 0.6821, 0.2737, 0.8269], ["O", 0.8143, 0.7147, 0.1929], ["B", 0.4644, 0.9613, 0.883], ["O", 0.9717, 0.4458, 0.9029], ["O", 0.1447, 0.4319, 0.661], ["La", 0.3817, 0.9417, 0.1241], ["La", 0.8071, 0.4876, 0.2789], ["B", 0.5398, 0.0533, 0.3045], ["La", 0.0942, 0.8308, 0.0493], ["O", 0.7241, 0.4919, 0.5389], ["O", 0.5747, 0.7791, 0.5532], ["O", 0.456, 0.3704, 0.4954], ["O", 0.7966, 0.3376, 0.6573], ["O", 0.7174, 0.9561, 0.6323], ["O", 0.6404, 0.6643, 0.7819], ["O", 0.197, 0.2492, 0.8495], ["O", 0.444, 0.5531, 0.4042], ["O", 0.3213, 0.16, 0.1597], ["O", 0.662, 0.5276, 0.1285], ["O", 0.5732, 0.0596, 0.184], ["La", 0.1222, 0.1484, 0.2086], ["B", 0.7638, 0.7397, 0.3003], ["O", 0.1194, 0.6208, 0.502], ["O", 0.8458, 0.828, 0.9602], ["La", 0.1098, 0.4807, 0.1281], ["O", 0.2115, 0.8472, 0.412], ["O", 0.1769, 0.3393, 0.298], ["O", 0.4641, 0.2738, 0.7974], ["O", 0.4424, 0.5422, 0.6129], ["La", 0.4809, 0.7529, 0.3757], ["La", 0.0161, 0.7247, 0.3819], ["O", 0.3769, 0.14, 0.6568], ["O", 0.0949, 0.9236, 0.881], ["O", 0.2578, 0.4057, 0.9679], ["O", 0.9438, 0.7951, 0.5515], ["O", 0.0118, 0.2309, 0.523], ["O", 0.6111, 0.1978, 0.0272], ["O", 0.4555, 0.9316, 0.7679], ["O", 0.8021, 0.673, 0.3925], ["O", 0.487, 0.4129, 0.1148], ["O", 0.2617, 0.6331, 0.7682], ["B", 0.8117, 0.4485, 0.6073], ["La", 0.5227, 0.9941, 0.5668], ["O", 0.6808, 0.8227, 0.3118], ["O", 0.0027, 0.537, 0.3023], ["O", 0.466, 0.9638, 0.3328], ["O", 0.8279, 0.1451, 0.4795], ["B", 0.9052, 0.2331, 0.4666], ["O", 0.4878, 0.5532, 0.8647], ["B", 0.2455, 0.8729, 0.5295], ["B", 0.7596, 0.9821, 0.7381], ["La", 0.9643, 0.0043, 0.5699], ["B", 0.1824, 0.3109, 0.9506], ["O", 0.7511, 0.0519, 0.0814], ["O", 0.915, 0.5062, 0.6235], ["O", 0.8766, 0.3319, 0.402], ["O", 0.3575, 0.8439, 0.5516], ["B", 0.6521, 0.1118, 0.0964], ["O", 0.2906, 0.5446, 0.1949], ["O", 0.6184, 0.3825, 0.2728], ["La", 0.0806, 0.4238, 0.4563], ["La", 0.4419, 0.7226, 0.7186], ["O", 0.7397, 0.0719, 0.8096]]}, "structure_after_r2scan": {"lattice_angstrom": [[11.565, -0.062, 0.141], [-0.062, 11.383, -0.152], [0.141, -0.152, 11.497]], "sites_fractional": [["La", 0.6772, 0.8614, 0.1026], ["La", 0.9239, 0.0582, 0.9344], ["O", 0.0154, 0.0227, 0.0984], ["B", 0.8682, 0.8084, 0.8461], ["B", 0.9172, 0.3657, 0.9786], ["O", 0.1685, 0.9179, 0.6046], ["La", 0.3183, 0.4386, 0.7513], ["B", 0.5945, 0.434, 0.173], ["O", 0.58, 0.1917, 0.6521], ["O", 0.6858, 0.4851, 0.8697], ["La", 0.8441, 0.5995, 0.9891], ["O", 0.8937, 0.4039, 0.0914], ["La", 0.6565, 0.2903, 0.4791], ["B", 0.6077, 0.5666, 0.8358], ["O", 0.9052, 0.7031, 0.8041], ["O", 0.8536, 0.9008, 0.77], ["O", 0.38, 0.0414, 0.9322], ["La", 0.371, 0.3794, 0.2951], ["O", 0.1951, 0.933, 0.2257], ["O", 0.8735, 0.2659, 0.9236], ["B", 0.1658, 0.9351, 0.3411], ["La", 0.4101, 0.2423, 0.0093], ["La", 0.0019, 0.3124, 0.732], ["O", 0.0231, 0.6447, 0.0626], ["O", 0.5316, 0.9069, 0.9607], ["O", 0.5795, 0.122, 0.3909], ["O", 0.1149, 0.2698, 0.0338], ["O", 0.2892, 0.7831, 0.0346], ["La", 0.757, 0.7143, 0.5991], ["O", 0.021, 0.1076, 0.7377], ["La", 0.084, 0.6533, 0.6857], ["O", 0.0777, 0.0009, 0.384], ["B", 0.45, 0.4874, 0.5067], ["O", 0.4944, 0.7646, 0.1648], ["B", 0.4689, 0.2035, 0.7017], ["La", 0.4019, 0.6177, 0.0558], ["La", 0.219, 0.0409, 0.7739], ["La", 0.6826, 0.2759, 0.8293], ["O", 0.8091, 0.7156, 0.186], ["B", 0.4619, 0.961, 0.8849], ["O", 0.9768, 0.4444, 0.9083], ["O", 0.1457, 0.4364, 0.6563], ["La", 0.3811, 0.9389, 0.1264], ["La", 0.8062, 0.4849, 0.2823], ["B", 0.5396, 0.0517, 0.3053], ["La", 0.0962, 0.8317, 0.0452], ["O", 0.73, 0.4932, 0.5363], ["O", 0.5738, 0.7778, 0.5488], ["O", 0.453, 0.3663, 0.4919], ["O", 0.7951, 0.3437, 0.6607], ["O", 0.7188, 0.951, 0.6357], ["O", 0.6431, 0.665, 0.7756], ["O", 0.194, 0.2559, 0.8378], ["O", 0.4417, 0.5511, 0.4066], ["O", 0.3212, 0.1645, 0.1662], ["O", 0.6682, 0.5186, 0.1321], ["O", 0.5699, 0.0623, 0.1845], ["La", 0.1216, 0.1466, 0.2101], ["B", 0.7608, 0.7421, 0.2949], ["O", 0.1229, 0.6287, 0.4942], ["O", 0.8432, 0.8271, 0.9621], ["La", 0.1095, 0.4773, 0.1293], ["O", 0.2237, 0.8541, 0.4079], ["O", 0.1706, 0.3375, 0.2969], ["O", 0.4632, 0.2762, 0.8013], ["O", 0.4448, 0.5383, 0.6145], ["La", 0.4773, 0.7511, 0.3745], ["La", 0.0176, 0.728, 0.3764], ["O", 0.3802, 0.1403, 0.6572], ["O", 0.0958, 0.925, 0.8773], ["O", 0.2602, 0.405, 0.9671], ["O", 0.9422, 0.7984, 0.5459], ["O", 0.0066, 0.2337, 0.5228], ["O", 0.6078, 0.1986, 0.0275], ["O", 0.4573, 0.9336, 0.7684], ["O", 0.7998, 0.6781, 0.3861], ["O", 0.4883, 0.4111, 0.121], ["O", 0.263, 0.6365, 0.7668], ["B", 0.8143, 0.4509, 0.6062], ["La", 0.528, 0.9927, 0.568], ["O", 0.6776, 0.8248, 0.3087], ["O", 0.9997, 0.5371, 0.3029], ["O", 0.463, 0.9634, 0.3323], ["O", 0.8246, 0.1431, 0.4833], ["B", 0.9013, 0.2321, 0.4672], ["O", 0.4894, 0.5588, 0.864], ["B", 0.2482, 0.8732, 0.5283], ["B", 0.7604, 0.979, 0.741], ["La", 0.9628, 0.0066, 0.5697], ["B", 0.1842, 0.3098, 0.9455], ["O", 0.7481, 0.0559, 0.0807], ["O", 0.9189, 0.5078, 0.6184], ["O", 0.8744, 0.3274, 0.3998], ["O", 0.3578, 0.8441, 0.5542], ["B", 0.6486, 0.1146, 0.0961], ["O", 0.2886, 0.5389, 0.1978], ["O", 0.6165, 0.3778, 0.2766], ["La", 0.0756, 0.4276, 0.4556], ["La", 0.4446, 0.7228, 0.719], ["O", 0.7436, 0.0732, 0.8109]]}, "run_times": ["r²SCAN and HSE06 on the channel's crystal in our DFT code (4 atoms): 11 s on 16 vCPUs (Intel Xeon).", "melt, quench and vibrations of the glass with PET-MAD, 6 runs (100 atoms): 2,052 to 2,520 s each on 4 vCPUs (AMD EPYC).", "r²SCAN relaxation of the glass in our DFT code, 6 runs (100 atoms): 241 to 827 s each on 16 vCPUs (AMD EPYC).", "levels of the glass in our DFT code, once with HSE06 and twice with dielectric-dependent PBE0, 6 runs (100 atoms): 228 to 467 s each on 16 vCPUs (AMD EPYC).", "melt and quench of the insulator on the channel with PET-MAD, 10 runs (282 atoms): 700 to 1,609 s each on 16 vCPUs (AMD EPYC, Intel Xeon).", "r²SCAN relaxation of the stack in our DFT code, 10 runs (372 atoms): 352 to 2,096 s each on 16 vCPUs (AMD EPYC, Intel Xeon)."]}